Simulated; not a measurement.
{"formula": "Cu2InAlSe2S2", "space_group": "C2", "property": "Raman spectrum", "method": {"name": "harmonic modes at Γ, from force constants, Born charges and Raman tensors by perturbation theory in r²SCAN, with Placzek's formula for a powder's areas at 532 nm and 300 K, off resonance", "program": "The DFT code, with our own scripts for the modes, their symmetries and their areas", "known_error": "In our tests on 40 insulators, half of 110 measured Raman lines were met within 1.4%, and nine in ten within 7%; the line of largest area was the one that is measured strongest in 8 of 10 crystals (whose spectra we took from memory), and no efficiency was set against a measured one."}, "notes": ["Strongest means of largest area. Widths aren't calculated, and a narrow line may stand taller.", "Only a few kinds of bond are examined in naming a mode's motion, so it may also stretch others.", "Copper's filled 3d levels lie too high in r²SCAN, which often makes the gap far too narrow, so the electrons' response may be several times too large.", "Stability away from Γ wasn't calculated.", "The remaining notes are on the crystal's structure and ground state.", "r²SCAN puts Cu's and Ag's filled d levels too high, so such a compound's gap is typically 0.6 to 1.1 eV too narrow, and can close."], "caution": "Some of these results are doubtful; see the notes after them.", "values": {"lines_allowed_by_symmetry": 21, "strongest_line_cm-1": 207, "strongest_line_percent_of_area": 34, "strongest_line_efficiency_1e-9_per_cm_per_sr": 5700, "total_efficiency_1e-9_per_cm_per_sr": 17000, "lines": [{"frequency_cm-1": 62, "symmetry": "B", "area_percent_of_strongest": 4, "kinetic_energy_and_motion": "Cu 59%, Se 19%, In 16%"}, {"frequency_cm-1": 71, "symmetry": "B", "area_percent_of_strongest": 2, "kinetic_energy_and_motion": "Cu 64%"}, {"frequency_cm-1": 80, "symmetry": "A", "area_percent_of_strongest": 1, "kinetic_energy_and_motion": "Cu 40%, In 38%, Se 17%"}, {"frequency_cm-1": 92, "symmetry": "B", "area_percent_of_strongest": 1, "kinetic_energy_and_motion": "Cu 32%, In 31%, Se 29%"}, {"frequency_cm-1": 96, "symmetry": "A", "area_percent_of_strongest": 2, "kinetic_energy_and_motion": "Cu 73%, Se 16%"}, {"frequency_cm-1": 106, "symmetry": "B", "area_percent_of_strongest": 1, "kinetic_energy_and_motion": "Cu 45%, In 28%"}, {"frequency_cm-1": 138, "symmetry": "B", "area_percent_of_strongest": 9, "kinetic_energy_and_motion": "Cu 59%, Se 29%"}, {"frequency_cm-1": 166, "symmetry": "B", "area_percent_of_strongest": 23, "kinetic_energy_and_motion": "Cu 44%, Se 35%"}, {"frequency_cm-1": 171, "symmetry": "A", "area_percent_of_strongest": 21, "kinetic_energy_and_motion": "Se 46%, Cu 36%"}, {"frequency_cm-1": 178, "symmetry": "A", "area_percent_of_strongest": 12, "kinetic_energy_and_motion": "Se 80%, Cu 18%"}, {"frequency_cm-1": 183, "symmetry": "B", "area_percent_of_strongest": 1, "kinetic_energy_and_motion": "Se 33%, Cu 26%, S 22%"}, {"frequency_cm-1": 207, "symmetry": "A", "area_percent_of_strongest": 100, "kinetic_energy_and_motion": "Se 75%, In 18%"}, {"frequency_cm-1": 222, "symmetry": "B", "area_percent_of_strongest": 3, "kinetic_energy_and_motion": "Se 60%, In 34%"}, {"frequency_cm-1": 265, "symmetry": "B", "area_percent_of_strongest": 9, "kinetic_energy_and_motion": "S 80%, Cu 16%; stretches Cu–S"}, {"frequency_cm-1": 267, "symmetry": "A", "area_percent_of_strongest": 14, "kinetic_energy_and_motion": "S 90%; stretches Cu–S"}, {"frequency_cm-1": 271, "symmetry": "A", "area_percent_of_strongest": 17, "kinetic_energy_and_motion": "S 50%, Al 24%, Se 24%"}, {"frequency_cm-1": 297, "symmetry": "B", "area_percent_of_strongest": 4, "kinetic_energy_and_motion": "S 82%"}, {"frequency_cm-1": 313, "symmetry": "A", "area_percent_of_strongest": 65, "kinetic_energy_and_motion": "S 89%"}, {"frequency_cm-1": 356, "symmetry": "B", "area_percent_of_strongest": "<1", "kinetic_energy_and_motion": "Al 83%, Se 16%"}, {"frequency_cm-1": 387, "symmetry": "A", "area_percent_of_strongest": "<1", "kinetic_energy_and_motion": "Al 56%, S 41%; stretches Al–S"}, {"frequency_cm-1": 410, "symmetry": "B", "area_percent_of_strongest": 1, "kinetic_energy_and_motion": "Al 59%, S 41%; stretches Al–S"}], "optical_modes_by_where_symmetry_allows_them": {"Raman and infrared": "9A + 12B"}, "mean_electronic_permittivity": 7.67}, "structure": {"cell": {"a": 7.822, "b": 11.093, "c": 5.544, "beta": 134.79}, "sites": [["Cu", "2a", 0, 0, 0], ["Cu", "2b", 0, 0.7211, 0.5], ["In", "2a", 0, 0.4867, 0], ["Al", "2b", 0, 0.2293, 0.5], ["Se", "4c", 0.2315, 0.8518, 0.9993], ["S", "4c", 0.2331, 0.1162, 0.478]], "relaxed_in": "r²SCAN", "starting_structure": "a calculated one from the Open Quantum Materials Database"}, "ground_state": {"method": "r²SCAN", "program": "dft", "energy_above_hull_meV_per_atom": 45, "magnetic_order": "none"}, "notes_on_the_results": {"notes": ["In the vibration at 207 cm⁻¹, with the largest move of an atom taken as 0.1 Å, the first-order changes of length include 0.00 to +0.05 Å for Cu–S (2.28 to 2.32 Å long, and changing most at 2.28), +0.02 to +0.04 Å for Cu–Se (2.45 Å long) and −0.13 Å for In–Se (2.58 Å long).", "With a least direct gap of only 0.93 eV in r²SCAN, the Raman strengths are rough, and in our test a gap of 1.2 eV gave ZnO the wrong strongest line. They grow fast as a gap narrows, so any error in the gap shows in them, and a laser of 2.33 eV that is near the real gap, or above it, gives other strengths, by resonance.", "Polar modes are given at their transverse frequencies, with only the Raman area that is scattered within about 15 cm⁻¹ of those. Their longitudinal and oblique waves scatter at other frequencies, up to 432 cm⁻¹, and are left out of the lines, the total and the shares."]}, "run_times": {"this_property": ["r²SCAN DFPT Γ-point phonons, permittivity and Born charges with their ground state (8 atoms, 128 k-points, 432-point k-mesh for the density and further k-points of its own for the field's response): 2.0 min on 16 vCPUs (AMD EPYC).", "r²SCAN DFPT Raman tensors and χ⁽²⁾ with their ground state (8 atoms, 4×4×4 k-mesh, 588-point k-mesh for the density and further k-points of its own for the field's response): 17 min on 16 vCPUs (AMD EPYC).", "Together these used 5.1 vCPU-hours."]}}